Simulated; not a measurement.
{"formula": "Rb2NbI5Cl", "space_group": "I4mm", "property": "relaxed structure and formation energy", "method": {"name": "r²SCAN+rVV10", "program": "our DFT code"}, "notes": ["A learned potential took the relaxation's first steps, and DFT finished it. No distortion of lower symmetry was looked for, except any that an order of spins or orbitals brings, so the crystal may be unstable against one.", "The values with spin–orbit coupling rest on a further run, with no atom moved and the spins started along c. All the others leave it out. In our tests on six compounds, our DFT code and VASP differed by 0.01 eV per atom on average in the coupling's effect on the formation energy.", "The hull is built from a list of measured and predicted phases of these elements, in the same method. Most of those were relaxed by a learned potential and then loosely by DFT, which in a few left the potential's cell as it was.", "In our tests the cohesive energies of 22 transition metals missed by 0.4 eV per atom on average, and a compound carries its elements' errors in proportion.", "A label such as I1 counts that element's sites, in the structure's order.", "The formation energy is relative to bcc Rb, bcc Nb, solid I₂ and Cl₂ molecules.", "Our list of phases has no other structure of this formula, so none was compared.", "Its gap is called direct or indirect in the zone of the magnetic cell, which is twice as large as the crystal's primitive cell and folds its bands.", "Without a U, the gap in r²SCAN+rVV10 of a compound with moments on an open d shell can be several times too narrow.", "r²SCAN+rVV10 can choose the wrong magnetic order, or give one to a crystal that really has none."], "structure": {"cell": {"a": 8.385, "c": 9.982}, "sites": [["Rb", "4b", 0, 0.5, 0], ["Nb", "2a", 0, 0, 0.2447], ["I", "2a", 0, 0, 0.5187], ["I", "8c", 0.2397, 0.2397, 0.2501], ["Cl", "2a", 0, 0, 0.0092]], "relaxed_in": "r²SCAN+rVV10", "before_relaxation": {"source": "a calculated one from the Alexandria database", "space_group": "I4mm", "cell": {"a": 8.498, "c": 10.671}, "sites": [["Rb", "4b", 0, 0.5, 0], ["Nb", "2a", 0, 0, 0.2462], ["I", "2a", 0, 0, 0.5069], ["I", "8c", 0.2373, 0.2373, 0.2494], ["Cl", "2a", 0, 0, 0.0233]]}}, "values": {"formation_energy_eV_per_atom": -1.247, "energy_above_hull_meV_per_atom": 7, "cohesive_energy_eV_per_atom": 3.14, "band_gap_eV": 0.56, "gap_is_direct": true, "least_direct_gap_eV": 0.56, "density_g_per_cm3": 4.42, "volume_Å3_per_atom": 38.99, "magnetic_order": "antiferromagnetic", "kind_of_order_is_decided_in_this_method": true, "net_moment_μB_per_formula_unit": 0.0, "formation_energy_with_spin_orbit_eV_per_atom": -1.235, "band_gap_with_spin_orbit_eV": 0.53, "dimensions_of_bonding": 3, "is_polar": true, "nearest_neighbours_Å": {"Nb–Cl": 2.35, "Nb–I": 2.73, "Rb–I": 3.88}, "neighbours": {"Rb": "10 I (8 at 3.88 and 2 at 4.20 Å)", "Nb": "1 Cl at 2.35 Å and 5 I (1 at 2.73 and 4 at 2.84 Å) [NbClI₅ octahedron]", "I1": "1 Nb at 2.73 Å and 4 Rb at 4.20 Å", "I2": "1 Nb at 2.84 Å and 4 Rb at 3.88 Å", "Cl": "1 Nb at 2.35 Å"}, "shortest_distances_of_other_pairs_Å": {"Rb–Cl": 4.19}, "lowest_mixture_of_other_formulas": [{"formula": "Rb2NbI6", "space_group": "C2/m", "share_of_atoms": 0.833, "formation_energy_eV_per_atom": -1.103, "structure_is_by_analogy": true}, {"formula": "Rb2NbCl6", "space_group": "Fm-3m", "share_of_atoms": 0.167, "formation_energy_eV_per_atom": -2.006, "structure_is_from": "the Materials Project"}], "energy_above_that_mixture_meV_per_atom": 7}, "notes_on_the_results": {"on_the_method": {"known_error": "On compounds with a large volume per atom in our tests, it missed measured formation enthalpies by 0.06 eV per atom and volumes by 1.7% on average. Its competing phases and elements may have used any of our builds. Put on one zero, their energies agreed within 0.13 meV per atom in nine of ten, but about one magnetic run in fifty ended in another state."}}, "run_times": {"relaxation_and_ground_state": ["The learned potential PET-MAD, first guess at the structure, which DFT may not use (9 atoms): 11 s on 4 vCPUs (Intel Xeon).", "Our DFT code, r²SCAN+rVV10 single point, 5 runs (9 atoms): from 8 s (75 k-points, light settings) to 25 s (128 k-points, spin-polarised) on 4 vCPUs (AMD EPYC), summing to 70 s.", "Our DFT code, r²SCAN+rVV10 single point, 2 runs (18 atoms, 32 k-points, spin-polarised, light settings): 11 to 21 s each on 16 vCPUs (Intel Xeon).", "Our DFT code, r²SCAN+rVV10 relaxation, 5 runs (spin-polarised): from 8 s (9 atoms, 75 k-points, 2 steps) to 55 s (18 atoms, 64 k-points, 2 steps) on 16 vCPUs, summing to 2.1 min.", "Our DFT code, r²SCAN+rVV10 single point with band energies, 4 runs (18 atoms, spin-polarised): from 21 s (32 k-points, bands at 9 k-points) to 1.9 min (64 k-points, bands at 58 k-points) on 16 vCPUs (Intel Xeon), summing to 4.1 min.", "Our DFT code, r²SCAN+rVV10+SOC single point with band energies (18 atoms, 32 k-points, bands at 9 k-points): 72 s on 16 vCPUs (Intel Xeon).", "Together these used 2.2 vCPU-hours."]}}